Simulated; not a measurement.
{"formula": "Ba2CaSbO6", "space_group": "R-3", "property": "orbital make-up of the electronic states", "method": {"name": "r²SCAN, with Löwdin's projections of the states", "program": "our DFT code", "known_error": "In our tests on 61 crystals, our DFT code and VASP agreed within 0.05 eV on a centre and 1 point on a share nine times in ten, but another choice of orbitals often changes a share by 10 to 60% of itself, and typically moves a centre by 0.1 eV, or by 0.3 for an early metal's d and 0.7 for a metal's p."}, "notes": ["Our DFT code projects the states on free atoms' orbitals, made orthogonal by Löwdin's method, and our own script averages over energy, so counts and shares are approximate.", "A shell's centre is the mean energy of the middle 80% of its filled states, over all its element's atoms, and its marks are the means around their 10% and 90% points. Its count includes its share of the bonds, so a formally empty shell has one too.", "What a shell has below the lowest energy that is counted, as in the 2s bands of N, O and F, is left out, so its count can be short.", "Energies are from the Fermi level, and states are counted down to −12 eV, or −17 for Ba 5p and Sb 5s. A shell may have gaps between its marks, so its centre is a mean and needn't be a level. Weight in a distant band can pull a mark far out, and the centre too.", "Densities of states are of both spins, and are converged to about 5%, except beside narrow peaks and in dips. Those at the Fermi level are averaged over about 0.1 eV, so beside a steep edge they take in its tail.", "The rest of the states lies in shells that aren't named, such as most elements' outer s, or in no orbital, as between the atoms. Most metals' empty p shells aren't projected on, so their neighbours' counts and shares take in part of that weight.", "The empty d shells of Ba and Ca are projected on for the shares, and not for the counts.", "The d shells of Ba and Ca are wide enough to take in part of the neighbours' states, so their weight at the Fermi level can be too high.", "These states are calculated without spin–orbit coupling, which would split Ba 5p and Sb 5p.", "The remaining notes are on the crystal's structure and ground state.", "r²SCAN can give a metal moments that are too large, or that the real one lacks, and can choose the wrong order."], "caution": "The crystal's structure or ground state is in some doubt; see the notes after the results.", "structure": {"cell": {"a": 6.007, "c": 14.691}, "sites": [["Ba", "6c", 0, 0, 0.25], ["Ca", "3a", 0, 0, 0], ["Sb", "3b", 0, 0, 0.5], ["O", "18f", 0.0231, 0.4976, 0.2443]], "relaxed_in": "r²SCAN", "starting_structure": "a calculated one from the Open Quantum Materials Database"}, "values": {"filled_shells": {"Ba 5p": {"electrons_per_atom": 5.9, "centre_eV": -10.63, "lower_mark_eV": -10.8, "upper_mark_eV": -10.4}, "Sb 5s": {"electrons_per_atom": 0.6, "centre_eV": -6.92, "lower_mark_eV": -7.1, "upper_mark_eV": -6.8}, "Sb 5p": {"electrons_per_atom": 1.0, "centre_eV": -3.76, "lower_mark_eV": -4.1, "upper_mark_eV": -3.4}, "O 2p": {"electrons_per_atom": 5.2, "centre_eV": -1.57, "lower_mark_eV": -4.1, "upper_mark_eV": -0.4}}, "states_at_the_fermi_level_per_eV_per_atom": 0.54, "mean_states_per_eV_per_atom_in_ranges_from_the_fermi_level": {"−1.5 to 0 eV": 1.25, "−0.3 to 0 eV": 0.53, "0 to 0.3 eV": 0.34, "0 to 1.5 eV": 0.069}, "shares_at_the_fermi_level_percent": {"O 2p": 96, "Ba 5d": 2, "the rest": 2}, "states_at_the_fermi_level_per_eV_per_atom_of_its_element": {"Ba 5d": 0.056, "Ca 3d": 0.017, "Sb 5s": 0.0, "Sb 5p": 0.008, "O 2p": 0.87}}, "ground_state": {"method": "r²SCAN", "program": "our DFT code", "energy_above_hull_meV_per_atom": 31, "magnetic_order": "ferromagnetic"}, "notes_on_the_results": {"notes": ["Within 1.5 eV of the Fermi level the density of states, per eV and atom and averaged over about 0.1 eV, is highest (1.96) at −1.25 eV. It stays above half of that from −1.73 to −0.38 eV, which reaches beyond those 1.5 eV. Within 1.5 eV of the Fermi level it is lowest (0.000) at the upper end of that range.", "The remaining notes are on the crystal's structure and ground state.", "The crystal's carriers and moments are those of holes in its anions' p bands. A functional without exact exchange spreads such holes too far, and so can a hybrid on the same symmetric structure. A real crystal would probably trap them, on single anions or in bonds between two, and not be a magnetic metal."]}, "run_times": {"this_property": ["Our DFT code, r²SCAN single point with density of states, 2 runs (10 atoms, 7×7×7 k-mesh, 14×14×14 k-mesh for the density of states, spin-polarised): 63 to 75 s each on 16 vCPUs (Intel Xeon).", "Of these, the runs added for the analysis of the shells (methods run: r²SCAN) used 20 vCPU-minutes.", "Of these, the runs added for the analysis of the Fermi level (methods run: r²SCAN) used 17 vCPU-minutes.", "A calculation may also rest on runs that weren't added for it."]}}